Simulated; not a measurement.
{"formula": "Cs2Te", "space_group": "Pnma", "property": "lattice thermal conductivity", "of": {"temperature_K": 600}, "method": {"name": "the phonons' Boltzmann equation with three-phonon, four-phonon and isotope scattering, and wave-like tunnelling between branches, on forces from r²SCAN+rVV10", "program": "The DFT code, phono3py 4.13 and FourPhonon 1.3, with our own scripts for the force constants", "known_error": "In our tests near 300 K, some in PBEsol, crystals that were too anharmonic for this method or had imaginary modes came out at 0.3 to 4 times the measured value."}, "notes": ["An element's sites are numbered in the order in which the structure lists them.", "Wavevectors q are in the reciprocal axes of the conventional cell.", "The values leave out spin–orbit coupling.", "The remaining notes are on the crystal's structure and ground state.", "The gap in r²SCAN+rVV10 is typically 20 to 30% too narrow, by our tests.", "With spin–orbit coupling a gap in r²SCAN+rVV10 is usually too narrow, so it needn't be nearer the real one than the gap without."], "caution": "Some of these results are doubtful; see the notes after them.", "structure": {"cell": {"a": 8.351, "b": 6.056, "c": 11.527}, "sites": [["Cs", "4c", 0.0289, 0.25, 0.2012], ["Cs", "4c", 0.1921, 0.25, 0.5755], ["Te", "4c", 0.233, 0.25, 0.8969]], "relaxed_in": "r²SCAN+rVV10", "starting_structure": "a calculated one from the Materials Project"}, "values": {"conductivity_W_per_m_K": null}, "ground_state": {"method": "r²SCAN+rVV10", "program": "dft", "energy_above_hull_meV_per_atom": 0, "magnetic_order": "none"}, "notes_on_the_results": {"notes": ["The conductivity isn't settled, since in displacements as large as thermal motion's at 600 K the cubic forces are 39.9% of the harmonic ones, and we trust force constants of the lattice at rest only up to 30%. The fitted force constants give no imaginary phonon.", "Its phonons' widths are on average 25.6% of their frequencies, counting none as over 100%, where we trust this perturbation theory only up to 8%. Without four-phonon scattering, whose calculated rates are unsure once they are so high, the mean width would be 15.1%. The solution itself came to 0.18 W/(m K), as a mean over directions. That and the figures below may be far off, and count as no values. In our tests, crystals that were too anharmonic mostly came out at 0.4 to 0.9 times their measured conductivities, but CuI at 4 times. The force constants were fitted to the forces in 118 randomly displaced supercells, with Born charges found by perturbation theory with r²SCAN.", "By direction, the solution came to 0.15 W/(m K) along a, 0.19 along b and 0.20 along c.", "The heat capacity is 0.85 MJ/(m³ K). In displacements as large as classical thermal motion's, the cubic forces are 40% of the harmonic ones. The strongest bonds set that figure, which says little of a loosely held atom. Over all the modes, most of which carry little heat, the phonons' widths are on average 25.6% of their frequencies, and would be 15.1% without four-phonon scattering. Four-phonon collisions make 36% of the scattering of those that carry the heat.", "Half of the heat is carried by phonons below 23 cm⁻¹, and nine tenths below 75, in a spectrum that reaches 111. Half is carried by free paths of over 0.73 nm, in modes that hold 3.8% of the heat capacity. Half is carried by phonons that are faster than 0.99 km/s, and half by those that live longer than 0.79 ps. These medians follow whichever modes still carry the heat, so more scattering can raise them.", "By frequency, in steps of 10 cm⁻¹ from zero, the shares of the heat are 22, 25, 15, 7, 7, 6, 7, 3, 4 and 4%, with 1% above 100. By branch, counted from the lowest at each wavevector, the first 6 carry 10, 24, 16, 5, 5 and 3%, and the other 30 together 37%.", "These are the 8 modes with the largest shares of the heat on this mesh of 693 wavevectors, each with its number of equivalent wavevectors, its frequency, speed and lifetime, and their joint share: branch 2 at q = (0, 0, 1/7), ×2, 5 cm⁻¹, 1.2 km/s, 45 ps, 3.3%; branch 3 at q = (0, 0, 1/7), ×2, 9 cm⁻¹, 2.1 km/s, 14 ps, 3.2%; branch 2 at q = (1/9, 0, 0), ×2, 5 cm⁻¹, 1.2 km/s, 34 ps, 2.7%; branch 2 at q = (0, 1/11, 1/7), ×4, 8 cm⁻¹, 1.2 km/s, 13 ps, 1.9%; branch 3 at q = (0, 1/11, 0), ×2, 12 cm⁻¹, 2.3 km/s, 5.1 ps, 1.8%; branch 2 at q = (0, 1/11, 0), ×2, 6 cm⁻¹, 1.2 km/s, 17 ps, 1.7%; branch 3 at q = (0, 1/11, 1/7), ×4, 15 cm⁻¹, 2.2 km/s, 3.2 ps, 1.6%; branch 3 at q = (1/9, 1/11, 1/7), ×8, 17 cm⁻¹, 2.1 km/s, 2.1 ps, 1.6%. The modes nearest Γ also stand for the longer waves that the mesh misses, so their shares, and those of the lowest frequencies, depend on the mesh. The four-phonon rates are sampled at random, so the lifetime and share of a mode that is scattered mostly that way can be far off.", "It would be 26% higher without four-phonon scattering, the same with one isotope of each element, and the same by relaxation times, which treat every collision as resisting the flow. Tunnelling between modes gives 64% of it, or 0.11 W/(m K), which is left out of the shares of the heat above. Our own correction for the longest sound waves, which phono3py's mesh samples poorly, gives 4% of the conductivity. In grains of 100 nm, whose walls scatter every phonon, it is 0.18 W/(m K), or 100% as much. That includes 0.11 W/(m K) of tunnelling, which was calculated again with the walls' scattering added to the modes' widths. Of the heat in those grains, tunnelling aside, half is carried below 24 cm⁻¹ and nine tenths below 81, and the lowest three branches carry 47%. With tunnelling, the conductivity within such a grain is 0.14 W/(m K) along a, 0.19 along b and 0.19 along c. Tunnelling isn't calculated again for the mean values without four-phonon scattering and with one isotope of each element, but is held at 0.11 W/(m K).", "By the fitted force constants, the lowest optical mode at Γ is 22 cm⁻¹, moving the atoms mostly along b, with 67% of its kinetic energy on Cs (37% on Cs1 and 30% on Cs2) and 33% on Te; and the lowest mode of the waves that double the cell, at q = (1/2, 1/2, 0), is 12 cm⁻¹, with 75% of its kinetic energy on Cs (46% on Cs2 and 28% on Cs1) and 25% on Te. Under 40 cm⁻¹ the fit can be off by tens of cm⁻¹, and can hide a weak instability. A mode can be low because its atoms are heavy, so these shares needn't show which atom is held most loosely.", "At 600 K its phonons are strongly damped. Heat then also shifts their frequencies, which is left out, and can change the value by a third or more.", "A separate calculation of its harmonic spectrum, by frozen waves, found no imaginary mode at its own wavevectors."]}, "run_times": {"this_property": ["Drawing of randomly displaced supercells: 1 s on 4 vCPUs (AMD EPYC).", "r²SCAN+rVV10 single point, 122 runs: from 8 s (36 atoms, 4 k-points) to 38 s (60 atoms, 2×2×2 k-mesh) on 16 vCPUs (AMD EPYC), summing to 37 min.", "r²SCAN DFPT permittivity and Born charges with their ground state (12 atoms, 36 k-points, further k-points of its own for the field's response): 33 s on 16 vCPUs (AMD EPYC).", "phono3py and FourPhonon, phonon Boltzmann transport with three-phonon scattering and randomly sampled four-phonon processes, after a fit of force constants to given forces (12 atoms, 693 three-phonon q-points): 3.1 min on 16 vCPUs (AMD EPYC).", "Together these used 11 vCPU-hours."]}}